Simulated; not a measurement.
{"formula": "Au6SiBi2", "space_group": "Fm-3m", "property": "electric field gradients and quadrupole couplings", "method": {"name": "r²SCAN", "program": "dft", "known_error": "These runs use's own PAW data, which differ from the ground state's."}, "notes": ["The gradients are for atoms at rest. Vzz is the tensor's principal value of largest size. A coupling is the size of eQVzz/h, for the isotope's tabulated quadrupole moment Q (Stone, IAEA, INDC(NDS)-0833, 2021).", "Spin–orbit coupling is left out, which can move the gradients at and beside Au and Bi. In our tests it moved some heavy elements' by next to nothing, and Bi's in Bi₂Se₃ by over half."], "values": {"sites": {"Au": {"Vzz_1e21_V_per_m2": -9.53, "asymmetry": 0.0, "Vzz_axis": "along ⟨100⟩ (towards a neighbouring Si)", "isotope": "197Au", "quadrupole_coupling_size_MHz": 126, "highest_NQR_line_MHz": 63.0}, "Si": {"Vzz_1e21_V_per_m2": 0.0}, "Bi": {"Vzz_1e21_V_per_m2": 0.0}}}, "structure": {"cell": {"a": 9.045}, "sites": [["Au", "24e", 0.272, 0, 0], ["Si", "4a", 0, 0, 0], ["Bi", "8c", 0.25, 0.25, 0.25]], "relaxed_in": "r²SCAN", "starting_structure": "a calculated one from the Alexandria database"}, "ground_state": {"method": "r²SCAN", "program": "dft", "energy_above_hull_meV_per_atom": 104, "magnetic_order": "none"}, "notes_on_the_results": {"notes": ["Among the atoms of Au, Vzz lies along 3 different directions.", "By Löwdin's projections in the DFT code, Au's d orbitals hold 9.70 electrons, and dxy + dx²−y² − (dxz + dyz)/2 − dz² is +0.07, with z along the axis of Vzz. These counts move charge from anions to cations, so they compare only between sites with like neighbours, and to about 0.03 electron. A positive imbalance makes Vzz more positive, but uneven p orbitals, which aren't counted, often outweigh it.", "The gradient at Au is less sure than the known error says. Those of linear gold(I) were 11 to 38% too small, and those of square-planar gold(III) up to 1.9 mm/s off, most of all where the measured one is near zero."]}, "run_times": {"this_property": ["r²SCAN single point with electric field gradients (9 atoms, 13×13×13 k-mesh): 37 s on 4 vCPUs (Intel Xeon).", "r²SCAN single point with electric field gradients on a coarser k-mesh as a check (9 atoms, 1,024 k-points): 15 s on 4 vCPUs (Intel Xeon).", "r²SCAN single point (9 atoms, 8×8×8 k-mesh): 16 s on 4 vCPUs (Intel Xeon).", "Together these used 4.5 vCPU-minutes."]}}